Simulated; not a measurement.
{"formula": "AuI", "space_group": "P4_2/ncm", "property": "one free layer's structure and bands, and the energy to peel it off the crystal", "method": {"name": "r²SCAN+rVV10, with HSE06 for the gap that is marked so", "program": "dft", "known_error": "In our tests its exfoliation energies lay within the wide scatter of measurements for three crystals and 35% under the one measurement for a fourth, the gaps of 11 monolayers were on average a fifth narrower than tunnelling spectra give on a substrate (which itself narrows them), and the ionisation energies of three dichalcogenides were within 0.15 eV of the usual values on a substrate, so that with the narrow gaps their affinities came out 0.4 to 0.6 eV too large, while wide-gap BN's ionisation energy was 1.5 eV too small. Those tests were all without HSE06."}, "notes": ["Here k is in the reciprocal vectors of the layer's cell.", "The layer's other figures leave out spin–orbit coupling.", "The shortest contact between the crystal's layers is I–I.", "The layer was relaxed with about 14 Å of vacuum between its images, keeping its symmetry, and wasn't tested for distortions or unstable vibrations. Its cell is converged to about 0.3% by its stress, with any steps made between relaxations in fixed cells.", "The space group and the ground state are the bulk crystal's, as are the sizes of the errors in the later notes, though their warnings about the method hold for the layer too.", "The remaining notes are on the crystal's structure and ground state.", "In our tests on compounds of Rh, Ir, Pd, Pt or Au with oxygen or a halogen, the gap in r²SCAN+rVV10 was typically 30 to 50% narrower than HSE06's, which may itself be too wide.", "With spin–orbit coupling a gap in r²SCAN+rVV10 is usually too narrow, so it needn't be nearer the real one than the gap without."], "caution": "Some of these results are doubtful; see the notes after them.", "structure": {"free_layer": {"layer_group_in_its_standard_setting": "cmme", "cell": {"a": 4.234, "b": 4.234, "gamma": 92.97}, "columns": ["element", "x", "y", "height_Å"], "atoms": [["Au", 0.0, 0.5, 0.0], ["Au", 0.5, 0.0, 0.0], ["I", 0.25, 0.75, -2.191], ["I", 0.75, 0.25, 2.191]], "relaxed_in": "r²SCAN+rVV10"}, "bulk_crystal": {"origin_choice": 2, "cell": {"a": 4.249, "c": 14.137}, "sites": [["Au", "4c", 0, 0, 0.5], ["I", "4e", 0.25, 0.25, 0.1528]], "relaxed_in": "r²SCAN+rVV10", "starting_structure": "a measured one from the Crystallography Open Database"}}, "values": {"exfoliation_energy_meV_per_Å2": 17.1, "exfoliation_energy_meV_per_atom": 77, "layer_band_gap_eV": 2.01, "layer_gap_is_direct": false, "layer_least_direct_gap_eV": 2.45, "layer_valence_top_at": "Γ", "layer_conduction_bottom_at": "a point near k = (0.4, 0.4)", "layer_band_gap_hse06_eV": 2.64, "layer_band_gap_with_spin_orbit_eV": 1.82, "layer_ionisation_energy_eV": 5.01, "layer_electron_affinity_eV": 3.01, "layer_magnetic_order": "none", "layer_thickness_between_outermost_nuclei_Å": 4.38, "layer_strain_when_freed_percent": {"least": -3.0, "greatest": 2.2}, "layer_spacing_in_the_crystal_Å": 7.07, "shortest_contact_between_layers_Å": 4.07}, "ground_state": {"method": "r²SCAN+rVV10", "program": "dft", "energy_above_hull_meV_per_atom": 4, "magnetic_order": "none"}, "notes_on_the_results": {"notes": ["Where the edges lie is less sure than the gap, since other valleys may come close.", "In HSE06, by the DFT code, at the same positions and without spin–orbit coupling, the layer's gap is 2.64 eV, indirect by 0.38 eV. The crystal's gap in HSE06 is 2.20 eV.", "In the DFT code's r²SCAN+rVV10, the layer's gap is 1.82 eV with spin–orbit coupling and 2.01 eV without."]}, "run_times": {"this_property": ["r²SCAN+rVV10 single point, 5 runs: from 8 s (4 atoms, 36 k-points, cell with vacuum) to 17 s (8 atoms, 72 k-points) on 4 vCPUs (AMD EPYC), summing to 58 s.", "r²SCAN+rVV10 relaxation in a fixed cell, 6 runs (4 atoms, 36 k-points, cell with vacuum): from 10 s (2 steps) to 18 s (4 steps) on 4 vCPUs (AMD EPYC), summing to 84 s.", "r²SCAN+rVV10 single point with band energies, 6 runs (4 atoms, cell with vacuum): from 10 s (36 k-points, bands at 33 k-points) to 23 s (36 k-points, bands at 63 k-points) on 4 vCPUs (AMD EPYC), summing to 93 s.", "HSE06 single point with band energies, 2 runs: 25 s (8 atoms, 36 k-points, bands at 5 k-points) and 26 s (4 atoms, 32 k-points, bands at 6 k-points, cell with vacuum) on 16 vCPUs (AMD EPYC).", "r²SCAN+rVV10+SOC single point with band energies (4 atoms, 24 k-points, bands at 13 k-points, cell with vacuum): 29 s on 4 vCPUs (AMD EPYC).", "r²SCAN+rVV10+SOC single point with band energies (4 atoms, 24 k-points, with a search for the band edges over many further k-points, cell with vacuum): 15 s on 16 vCPUs (AMD EPYC).", "Together these used 35 vCPU-minutes."]}}